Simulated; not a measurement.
{"formula": "BiScO4", "space_group": "P2/c", "property": "Bader charges", "method": {"name": "r²SCAN, with Bader's analysis of the density", "program": "our DFT code", "known_error": "In our tests on over 100 crystals, our DFT code's and VASP's mean charges of an element differed by 0.01 e in the median, and by about 0.3 e at most, in perchlorates, where our DFT code's match a calculation with all the electrons."}, "notes": ["A Bader charge is not an oxidation state: in a salt it's usually smaller, and in an alloy it also counts how the atoms share the space.", "Our own script averages the atoms' charges, and gives any maximum of the density on a bond between two like atoms of a non-metal or metalloid to those atoms.", "The values leave out spin–orbit coupling.", "The remaining notes are on the crystal's structure and ground state.", "The gap in r²SCAN is typically 20 to 30% too narrow, by our tests."], "values": {"mean_charges_e": {"Bi": 2.64, "Sc": 2.15, "O": -1.2}, "mean_basin_volumes_Å3": {"Bi": 12.6, "Sc": 8.5, "O": 13.7}}, "structure": {"cell": {"a": 4.903, "b": 5.804, "c": 5.324, "beta": 91.31}, "sites": [["Bi", "2e", 0, 0.1751, 0.25], ["Sc", "2f", 0.5, 0.6643, 0.25], ["O", "4g", 0.2291, 0.1057, 0.9253], ["O", "4g", 0.2723, 0.3964, 0.4205]], "relaxed_in": "r²SCAN", "starting_structure": "a calculated one from the Open Quantum Materials Database"}, "ground_state": {"method": "r²SCAN", "program": "our DFT code", "energy_above_hull_meV_per_atom": 23, "magnetic_order": "none"}, "run_times": {"this_property": ["Our DFT code, r²SCAN single point with Bader charges (12 atoms, 256 k-points): 22 s on 4 vCPUs (AMD EPYC)."]}}